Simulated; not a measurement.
{"series": "Cd in place of Al at the dislocations of AlAs", "what_changes": "the dislocation", "about": "These values are gathered from the members' own records, and the series may have further members that aren't given here. A pair of members is compared in the methods that have both. The methods disagree on it if two put it in opposite orders, each by more than any stated margin, and it's otherwise too close to tell if one is within that margin. Signs are counted likewise. A percentage is null where the mean size is within the margin. Agreement between methods doesn't show that they're right.", "quantities": [{"quantity": "the binding energy at the best place found, with the Fermi level at mid-gap unless a note says otherwise, in eV (positive for attraction)", "methods_and_checks": ["Plane-wave PAW DFT, on periodic arrays of dislocations 1 to 4 nm apart. r²SCAN relaxed the structures, and the other methods are single points. This kind of calculation missed its small check against measurements. In Si, r²SCAN binds neutral O 44% and neutral B 90% more strongly than measured, and neutral Au 53% more weakly, though measurements average over sites. A weaker check of sites, mostly against images of nitride alloys, passed with 9 of 10: in eight cases in GaN, AlN and diamond (four from one experiment) r²SCAN puts the solute on the observed side of the core, as its size alone would, and in GaN it picks the dislocation that gathers more Al, but not the one that gathers more Mg. Binding energies in other hosts, and the charge levels, are unchecked."], "members": [{"member": "90° Shockley partial (Al core; double period)", "note": "Its charge is +1 at the core and −1 in the perfect crystal. Its record lists doubts."}, {"member": "90° Shockley partial (As core; double period)", "note": "Its charge is −1 at the core and −1 in the perfect crystal. Its record lists doubts.", "r²SCAN": 0.8}, {"member": "30° Shockley partial (Al core)", "note": "Its charge is +1 at the core and −1 in the perfect crystal. Its record lists doubts.", "r²SCAN": 0.71, "HSE06": 0.85}, {"member": "30° Shockley partial (As core)", "note": "Its charge is −1 at the core and −1 in the perfect crystal. Its record lists doubts.", "r²SCAN": 0.56, "HSE06": 0.57, "dielectric-dependent r²SCAN hybrid": 0.58}, {"member": "perfect 60° dislocation (Al core)", "note": "Its charge is −1 at the core and −1 in the perfect crystal. Its record lists doubts.", "r²SCAN": 1.05, "HSE06": 1.0, "dielectric-dependent r²SCAN hybrid": 1.01}, {"member": "perfect 60° dislocation (As core)", "note": "Its charge is +1 at the core and −1 in the perfect crystal. Its record lists doubts.", "r²SCAN": 0.52, "HSE06": 0.73, "dielectric-dependent r²SCAN hybrid": 0.62}]}]}